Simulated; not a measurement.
{"formula": "Ca3Sn2Si4O14", "space_group": "C2/c", "property": "Bader charges", "method": {"name": "r²SCAN, with Bader's analysis of the density", "program": "our DFT code", "known_error": "In our tests on over 100 crystals, our DFT code's and VASP's mean charges of an element differed by 0.01 e in the median, and by about 0.3 e at most, in perchlorates, where our DFT code's match a calculation with all the electrons."}, "notes": ["Sites are numbered by element in the order of the structure's list, and are given only where an element's atoms differ by 0.05 e or more.", "A Bader charge is not an oxidation state: in a salt it's usually smaller, and in an alloy it also counts how the atoms share the space.", "Our own script averages the atoms' charges, and gives any maximum of the density on a bond between two like atoms of a non-metal or metalloid to those atoms.", "The values leave out spin–orbit coupling.", "The remaining notes are on the crystal's structure and ground state.", "The gap in r²SCAN is typically 20 to 30% too narrow, by our tests."], "caution": "The crystal's structure or ground state is in some doubt; see the notes after the results.", "structure": {"cell": {"a": 16.201, "b": 7.457, "c": 11.415, "beta": 119.66}, "sites": [["Ca", "4e", 0, 0.3343, 0.25], ["Ca", "8f", 0.2357, 0.0171, 0.5068], ["Sn", "4a", 0, 0, 0], ["Sn", "4e", 0, 0.8069, 0.25], ["Si", "8f", 0.1262, 0.3859, 0.0812], ["Si", "8f", 0.1947, 0.2664, 0.7078], ["O", "8f", 0.0495, 0.253, 0.0849], ["O", "8f", 0.071, 0.0065, 0.397], ["O", "8f", 0.1057, 0.4835, 0.9453], ["O", "8f", 0.1125, 0.1174, 0.6701], ["O", "8f", 0.1518, 0.468, 0.705], ["O", "8f", 0.2287, 0.2709, 0.128], ["O", "8f", 0.2498, 0.2641, 0.6254]], "relaxed_in": "r²SCAN", "starting_structure": "a calculated one from the Materials Project"}, "values": {"mean_charges_e": {"Ca": 1.66, "Sn": 2.01, "Si": 3.31, "O": -1.59}, "charges_of_unlike_sites_e": {"Ca1": 1.7, "Ca2": 1.63, "Sn1": 2.62, "Sn2": 1.41, "O1": -1.57, "O2": -1.36, "O3": -1.63, "O4": -1.56, "O5": -1.7, "O6": -1.7, "O7": -1.61}, "mean_basin_volumes_Å3": {"Ca": 12.7, "Sn": 14.9, "Si": 2.8, "O": 15.7}}, "ground_state": {"method": "r²SCAN", "program": "our DFT code", "energy_above_hull_meV_per_atom": 75, "magnetic_order": "none"}, "notes_on_the_results": {"notes": ["The remaining notes are on the crystal's structure and ground state.", "Learned potentials relaxed some other structures of this formula and put them higher, and DFT didn't calculate them, so one may still be lower."]}, "run_times": {"this_property": ["Our DFT code, r²SCAN single point with Bader charges (46 atoms, 72 k-points): 40 s on 16 vCPUs (Intel Xeon)."]}}